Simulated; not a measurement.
{"formula": "Ti(PO4)F", "space_group": "C2/c", "property": "Seebeck coefficient against doping and temperature", "of": {"carriers": "electrons"}, "method": {"name": "Boltzmann equation at a constant relaxation time, on r²SCAN's bands with spin–orbit coupling", "program": "The DFT code and BoltzTraP2 26.3.1", "known_error": "In our only tests with gaps over 1 eV in r²SCAN, on three oxides and TiCoSb, whose gaps reach 2.2 eV, it fell short of all 14 measured coefficients, typically by a third."}, "notes": ["BoltzTraP2 interpolated the bands from 210 k-points that symmetry leaves distinct, and misses further points near the edges by about 2 meV.", "Each mass is that of one parabolic band with as many electrons and the same conductivity or Seebeck coefficient.", "The values without an axis are for grains of all orientations side by side. In so low a symmetry the axes are the conductivity's principal ones, which are found anew at each doping and temperature.", "While one sign of carrier conducts, the coefficient depends on how the relaxation time changes with energy, and not on its length. The second set of values has scattering in proportion to the density of states, which in doped crystals missed measurements by more, nearly always falling short, and sometimes had the wrong sign.", "Doping only moves the Fermi level in the static crystal's bands, which is crude at 10²¹ per cm³. Phonon drag and polarons are left out, and whether the crystal can be so doped or so heated isn't calculated.", "The remaining notes are on the crystal's structure and ground state.", "In a wide-gap oxide of Ti, V, Nb, Ta, Mo or W, the gap in r²SCAN is typically 0 to 15% below the measured edge of absorption, by our tests."], "caution": "Some of these results are doubtful; see the notes after them.", "values": {"net_doping_per_cm3": [1e+18, 1e+19, 1e+20, 1e+21], "seebeck_coefficient_microvolt_per_K": {"300 K": [-685, -487, -293, -123], "600 K": [-774, -576, -378, -187], "900 K": [-825, -627, -429, -234]}, "seebeck_coefficient_with_scattering_by_density_of_states_microvolt_per_K": {"300 K": [-613, -415, -223, -72], "600 K": [-715, -517, -320, -134], "900 K": [-774, -575, -377, -184]}, "seebeck_coefficient_by_axis_microvolt_per_K": {"best conducting": {"300 K": [-686, -488, -294, -133], "600 K": [-787, -588, -391, -200], "900 K": [-833, -634, -436, -240]}, "second": {"300 K": [-696, -498, -302, -117], "600 K": [-759, -561, -363, -167], "900 K": [-805, -607, -409, -212]}, "third": {"300 K": [-626, -428, -231, -65], "600 K": [-767, -569, -374, -211], "900 K": [-881, -683, -487, -304]}}, "conductivity_over_relaxation_time_1e18_per_ohm_m_s": {"300 K": [0.0098, 0.098, 0.95, 8.0], "600 K": [0.0066, 0.066, 0.65, 5.8], "900 K": [0.0043, 0.043, 0.43, 3.9]}, "conductivity_over_relaxation_time_by_axis_1e18_per_ohm_m_s": {"best conducting": {"300 K": [0.014, 0.14, 1.4, 12], "600 K": [0.01, 0.1, 1.0, 9.4], "900 K": [0.0071, 0.071, 0.7, 6.6]}, "second": {"300 K": [0.013, 0.13, 1.2, 11], "600 K": [0.0083, 0.083, 0.82, 7.0], "900 K": [0.005, 0.05, 0.49, 4.4]}, "third": {"300 K": [0.0024, 0.023, 0.21, 1.1], "600 K": [0.0011, 0.011, 0.11, 0.87], "900 K": [0.00082, 0.0082, 0.082, 0.76]}}, "fermi_level_above_the_conduction_band_bottom_eV": {"300 K": [-0.14, -0.08, -0.02, 0.06], "600 K": [-0.35, -0.23, -0.11, 0.02], "900 K": [-0.59, -0.42, -0.24, -0.05]}, "conductivity_mass_in_electron_masses": {"300 K": [2.9, 2.9, 3.0, 3.5], "600 K": [4.3, 4.3, 4.3, 4.9], "900 K": [6.5, 6.5, 6.6, 7.2]}, "seebeck_mass_in_electron_masses": {"300 K": [4.4, 4.4, 4.5, 4.6], "600 K": [4.4, 4.4, 4.4, 4.3], "900 K": [4.4, 4.4, 4.3, 4.3]}, "highest_power_factor_over_relaxation_time_1e10_W_per_m_K2_s": {"300 K": 13, "600 K": 20, "900 K": 21}, "doping_at_that_power_factor_per_cm3": {"300 K": 6e+20, "600 K": 1e+21, "900 K": 1e+21}, "seebeck_coefficient_at_that_power_factor_microvolt_per_K": {"300 K": -153, "600 K": -187, "900 K": -234}, "gap_of_these_bands_eV": 3.02}, "structure": {"cell": {"a": 7.334, "b": 7.123, "c": 7.317, "beta": 118.73}, "sites": [["Ti", "4c", 0.25, 0.25, 0], ["P", "4e", 0, 0.1286, 0.25], ["O", "8f", 0.1034, 0.2538, 0.1567], ["O", "8f", 0.1644, -0.0027, 0.9199], ["F", "4e", 0, 0.6685, 0.25]], "relaxed_in": "r²SCAN", "starting_structure": "a calculated one from the Materials Project"}, "ground_state": {"method": "r²SCAN", "program": "dft", "energy_above_hull_meV_per_atom": 0, "magnetic_order": "none"}, "notes_on_the_results": {"notes": ["The bands have a gap of 3.02 eV, against a gap of 3.02 eV without spin–orbit coupling.", "Within 0.3 eV of their bottom, the conduction bands have minima at the zone-boundary point k = (0.5, 0.5, −0.5) (2 valleys), at Γ (one valley, 0.22 eV higher), at the zone-boundary point k = (0, 1, 0) (one valley, 0.24 eV higher), at Γ (one valley, 0.25 eV higher) and further off at other points. Here k is in the reciprocal axes of the conventional cell. Valleys with a barrier of under 15 meV between them count as one.", "The highest power factor is sought among the dopings of 10¹⁷ to 10²¹ per cm³ that give the coefficient the carriers' own sign, and leave the Fermi level within 0.5 eV of the gap. At 600 and 900 K it is still rising at one of those limits."]}, "run_times": {"this_property": ["r²SCAN+SOC single point with band energies, 2 runs (14 atoms, 60 k-points): 15 s (bands at 70 k-points) and 28 s (bands at 180 k-points) on 16 vCPUs (AMD EPYC).", "BoltzTraP2, band interpolation and Boltzmann transport (14 atoms, 12 bands, 210 irreducible k-points): 7 s on 4 vCPUs (AMD EPYC).", "BoltzTraP2, band interpolation and search for valleys (14 atoms, 12 bands, 210 irreducible k-points): 3 s on 4 vCPUs (AMD EPYC).", "Together these used 12 vCPU-minutes."]}}